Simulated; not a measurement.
{"formula": "ZnMnFe4O8", "space_group": "F-43m", "property": "band gap", "method": {"name": "HSE06, without phonons or spin–orbit coupling", "program": "dft", "known_error": "In our tests on 44 magnetic insulators of 3d metals, HSE06 missed the measured gap, mostly an edge of absorption, by 0.7 eV on average, and was usually too wide."}, "notes": ["The remaining notes are on the crystal's structure and ground state.", "r²SCAN+U can choose the wrong magnetic order, or give one to a crystal that really has none."], "structure": {"cell": {"a": 8.492}, "sites": [["Zn", "4a", 0, 0, 0], ["Mn", "4c", 0.25, 0.25, 0.25], ["Fe", "16e", 0.6247, 0.6247, 0.6247], ["O", "16e", 0.3862, 0.3862, 0.3862], ["O", "16e", 0.8652, 0.8652, 0.8652]], "relaxed_in": "r²SCAN+U (U = 1.7 eV on Mn and 2.5 eV on Fe)", "starting_structure": "a calculated one from the Materials Project"}, "values": {"band_gap_eV": 1.95, "gap_type": "direct", "valence_top_at": "Γ", "conduction_bottom_at": "Γ", "least_direct_gap_eV": 1.95, "sizes_of_the_largest_moments_within_atomic_spheres_μB": {"Fe": 4.04, "Mn": 3.95, "O": 0.29}}, "ground_state": {"method": "r²SCAN+U", "program": "dft", "energy_above_hull_meV_per_atom": 0, "band_gap_eV": 1.33, "magnetic_order": "ferrimagnetic"}, "notes_on_the_results": {"notes": ["Both edges belong to the minority spin."]}, "run_times": {"this_property": ["HSE06 single point (14 atoms, 4×4×4 k-mesh, spin-polarised): 24 s on 16 vCPUs (Intel Xeon 6975P-C)."]}}